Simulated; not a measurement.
{"formula": "CsBaCrCl6", "space_group": "P312", "property": "orbital make-up of the electronic states", "method": {"name": "r²SCAN+U+rVV10 (U = 1 eV on Cr), with Löwdin's projections of the states", "program": "our DFT code", "known_error": "In our tests on eleven compounds of Cr to Ni, VASP's U, which acts on other orbitals than our DFT code's, gave the d states 1 to 9 points more of the valence edge, in one made the lowest empty state another band's, and moved the d states' centre up by up to 0.4 eV and the anion's p down by up to 0.6 in the five where those were compared, while another choice of orbitals often changes a share by 10 to 60% of itself."}, "notes": ["Our DFT code projects the states on free atoms' orbitals, made orthogonal by Löwdin's method, and our own script averages over energy, so counts and shares are approximate.", "A shell's centre is the mean energy of the middle 80% of its filled states, over all its element's atoms, and its marks are the means around their 10% and 90% points. Its count includes its share of the bonds, so a formally empty shell has one too.", "Energies are from the valence-band top, and states are counted down to −17 eV. A shell may have gaps between its marks, so its centre is a mean and needn't be a level. Weight in a distant band can pull a mark far out, and the centre too.", "The U lowers the filled states of the shell that it acts on and raises the empty ones, so these figures depend on its size.", "The shares of the highest filled and the lowest empty state are means over any states that are degenerate with them. Those within 0.3 eV can differ, since a flatter band nearby can outweigh that state.", "The rest of the states lies in shells that aren't named, such as most elements' outer s, or in no orbital, as between the atoms. Most metals' empty p shells aren't projected on, so their neighbours' counts and shares take in part of that weight.", "The empty d shell of Ba is projected on for the shares, and not for the counts.", "The empty d shell of Cs isn't projected on, so the other atoms' shares take in part of that weight.", "The d shell of Ba is wide enough to take in part of the neighbours' states, so its weight in the filled states can be too high.", "These states are calculated without spin–orbit coupling, which would split Ba 5p and Cs 5p.", "The remaining notes are on the crystal's structure and ground state.", "In our tests on five chlorides and bromides, the gap in r²SCAN with a U was up to 1.5 eV too narrow.", "r²SCAN+U+rVV10 can choose the wrong magnetic order, or give one to a crystal that really has none."], "caution": "The crystal's structure or ground state is in some doubt; see the notes after the results.", "values": {"filled_shells": {"Cs 5p": {"electrons_per_atom": 6.0, "centre_eV": -6.06, "lower_mark_eV": -6.1, "upper_mark_eV": -5.8}, "Ba 5p": {"electrons_per_atom": 6.0, "centre_eV": -10.57, "lower_mark_eV": -11.1, "upper_mark_eV": -10.4}, "Cr 3d": {"electrons_per_atom": 4.4, "centre_eV": -1.73, "lower_mark_eV": -3.8, "upper_mark_eV": -0.1}, "Cl 3p": {"electrons_per_atom": 5.6, "centre_eV": -1.27, "lower_mark_eV": -2.6, "upper_mark_eV": -0.2}}, "shares_within_0.3_eV_of_the_valence_band_top_percent": {"Cl 3p": 77, "Cr 3d": 20, "Ba 5d": 1, "the rest": 2}, "shares_within_0.3_eV_of_the_conduction_band_bottom_percent": {"Cr 3d": 61, "Cl 3p": 31, "Ba 5d": 1, "the rest": 7}, "shares_of_the_highest_filled_state_percent": {"Cl 3p": 54, "Cr 3d": 44, "the rest": 2}, "shares_of_the_lowest_empty_state_percent": {"Cr 3d": 61, "Cl 3p": 30, "Ba 5d": 2, "the rest": 8}, "other_spins_edge_below_the_valence_band_top_eV": 0.15, "other_spins_edge_above_the_conduction_band_bottom_eV": 1.34, "top_and_bottom_have_opposite_spins": false}, "structure": {"cell": {"a": 7.262, "c": 6.954}, "sites": [["Cs", "1a", 0, 0, 0], ["Ba", "1d", "1/3", "2/3", 0.5], ["Cr", "1f", "2/3", "1/3", 0.5], ["Cl", "6l", 0.4037, 0.0686, 0.701]], "relaxed_in": "r²SCAN+U+rVV10 (U = 1 eV on Cr)", "starting_structure": "a calculated one from the Alexandria database"}, "ground_state": {"method": "r²SCAN+U+rVV10", "program": "our DFT code", "energy_above_hull_meV_per_atom": 126, "magnetic_order": "ferromagnetic", "kind_of_order_is_decided_in_this_method": false}, "notes_on_the_results": {"notes": ["The highest energy at which Cs 5p holds most of the states is −5.98 eV, and the next band begins 2.55 eV above that. The highest energy at which Ba 5p holds most of the states is −10.48 eV, and the next band begins 4.35 eV above that.", "The remaining notes are on the crystal's structure and ground state.", "The magnetic order is undecided, since the lowest states are too close to rank with confidence.", "The gap depends on the order: in r²SCAN+U+rVV10 and on the same k-points, another state, with opposed spins and no net moment, has a gap that is 0.09 eV wider."]}, "run_times": {"this_property": ["Our DFT code, r²SCAN+U+rVV10 single point with density of states, 2 runs (9 atoms, 4×4×4 k-mesh, 648-point k-mesh for the density of states, spin-polarised): 64 to 66 s each on 16 vCPUs (Intel Xeon).", "Of these, the runs added for the analysis of the shells (methods run: r²SCAN+U+rVV10) used 17 vCPU-minutes.", "Of these, the runs added for the analysis of the band edges (methods run: r²SCAN+U+rVV10) used 18 vCPU-minutes.", "A calculation may also rest on runs that weren't added for it."]}}